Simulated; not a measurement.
{"material": "amorphous SiO₂/largely crystalline HfO₂ with an oxide layer of Sr", "family": "dipole layers between amorphous silica and largely crystalline hafnia", "design": {"dopant": "Sr", "codopant": null, "share": 50}, "added_cations_1e14_per_cm2": {"Sr": 7.26}, "method": "Learned potentials made this structure. NEP89 quenched the two films, and PET-MAD relaxed them, and then, with every mass set to 25 u, melted the middle of the stack at 5000 K, held it at 3200 K for 4.5 ps, cooled it to 1400 K in 9 ps and then to 100 K, and relaxed it. r²SCAN at 500 eV (PAW, Γ point, dipole correction) then relaxed it for up to 12 steps, towards 0.12 eV/Å. Atoms tagged 0 stayed where the potentials put them, and those tagged 2 moved as one body. The undoped stacks' and crystalline oxides' values were calculated beforehand in the DFT code, with the same PAW files. A threshold shift is the vacuum step of a blank, which is the same stack with a layer of HfO₂, less this stack's.", "check_against_measurements": "This method missed its check: for six elements, differences between mean shifts were 0.32 V off, where 0.25 was allowed and predicting no change gives 0.44. That supports a large change's direction, and not its size. The other quantities are unchecked. Measured with Sr alone, in other stacks: the most negative of five caps of unknown dose (Kirsch et al., Applied Physics Letters, 2008), whose shifts were 0.25 to 0.6 V in size (Sivasubramani et al., VLSI Symposium 2007).", "limits": "There is no silicon channel, gate metal or fixed charge, and the layer was put at the interface by hand. The potentials have no explicit long-range electrostatics. PET-MAD's energies favour large dipoles more than r²SCAN's do, so it probably exaggerates differences between layers. The slab's free faces can set its gap. The melt's height is fixed by an assumed volume for each oxide, which the added thickness mostly repeats.", "note": "This is one small glass. Its step scatters from glass to glass by 0.6 to 1.2 V, depending on the layer, so only the mean of many is a prediction. A state's shares are as the DFT code divides it among the atoms, and another division would give other shares.", "zero_of_the_shifts": "The blank only adds HfO₂ to HfO₂, which should shift nothing, yet its vacuum step lies 0.26 ± 0.05 V from that of the stack with no layer, for an unknown cause. So the zero of these shifts is unsure by about that much, and those from the blank were mostly more negative than the measured ones.", "threshold_shift_of_all_cells_V": {"mean": -1.185, "standard_error": 0.085, "cells": 127, "mean_from_the_stack_with_no_layer": -0.909}, "r2SCAN": {"vacuum_step_hafnia_less_silica_eV": -1.526, "slab_gap_eV": 3.981, "highest_filled_state_shares": {"O": 0.96, "Si": 0.02, "Hf": 0.0, "Sr": 0.02}, "lowest_empty_state_shares": {"O": 0.39, "Si": 0.0, "Hf": 0.61, "Sr": 0.0}, "threshold_shift_V": 0.104, "largest_force_left_eV_per_angstrom": 1.698, "dopants": {"Sr": {"effective_coordination_number": 5.52, "oxygen_bond_angstrom": 2.553, "share_of_its_oxygens_on_Si": 0.52, "share_of_its_oxygens_on_Hf": 0.55}}, "Si_O_Si_bridges": 44, "oxygens_on_one_Si": 9, "O_O_bonds": 0}, "structure_from_the_learned_potentials": {"cell_angstrom": [10.5, 10.5, 29.0], "elements": "O O Si O O O O O O Si Si O Si Si Si O O O Si O O O Si O O O Si Si O O Si O O O Si O Si O O Si O O O O O Si O Si O Si Si O O Si Si Si O O O O O Si O O O O Si Si O O O O Hf Hf O Hf O O Hf O Hf O O Hf Hf O Hf O Hf O O O O O O Hf O O O O O Hf O Hf O O Hf Hf O O Hf O O O O O O O O O Hf O O O O Hf O O Hf Hf Hf O O Hf O Hf Hf O O O O O Hf O O O Sr Sr O Sr O Sr O Sr O Sr O Sr O Sr", "tags": "1000010001111101010001000001111010010001110111011001110010010001001010101112121211112221212222111111221111212121222121221211221211112222222211221111111111111111", "positions_angstrom": [[5.982, 6.84, 11.396], [2.27, 1.735, 8.326], [4.449, 5.534, 6.128], [8.019, 7.15, 5.136], [8.524, 3.012, 6.36], [10.226, 4.94, 10.467], [5.318, 6.712, 5.387], [0.569, 9.319, 8.576], [6.514, 10.289, 7.626], [2.953, 0.764, 9.444], [2.959, 9.782, 11.846], [5.81, 8.732, 9.64], [2.782, 4.431, 11.997], [3.022, 1.584, 15.413], [6.81, 8.898, 8.443], [1.851, 4.27, 13.273], [5.598, 1.404, 5.763], [8.328, 9.107, 9.106], [6.651, 0.181, 6.028], [6.735, 7.722, 7.333], [9.37, 0.597, 7.779], [3.331, 2.886, 11.728], [8.494, 4.187, 7.473], [1.124, 5.967, 8.251], [9.398, 8.479, 6.826], [2.342, 7.92, 7.104], [1.857, 1.486, 6.738], [9.579, 3.465, 10.115], [4.366, 1.258, 10.062], [1.816, 9.03, 12.688], [7.293, 3.123, 12.122], [7.057, 4.287, 8.173], [10.492, 7.3, 13.476], [2.818, 5.676, 6.034], [5.484, 4.293, 8.518], [9.776, 9.252, 11.934], [4.62, 2.615, 6.261], [8.17, 0.663, 5.591], [8.886, 5.684, 7.056], [5.618, 8.426, 11.221], [2.121, 0.269, 10.791], [4.152, 5.258, 12.414], [1.88, 10.378, 6.506], [4.008, 8.628, 11.411], [10.255, 2.14, 10.651], [0.979, 5.872, 9.963], [4.791, 5.529, 7.723], [0.43, 8.145, 12.198], [5.995, 2.099, 11.89], [1.972, 9.331, 7.739], [1.638, 6.504, 6.785], [8.019, 3.342, 10.672], [2.617, 2.886, 16.416], [5.526, 5.317, 11.527], [9.27, 1.555, 6.456], [6.573, 7.714, 5.714], [0.84, 7.287, 10.786], [0.367, 1.914, 6.179], [4.869, 4.063, 5.528], [5.295, 4.534, 10.115], [4.868, 2.918, 7.862], [9.285, 6.987, 6.174], [3.149, 9.836, 8.731], [6.632, 4.577, 12.462], [9.59, 3.572, 8.501], [6.321, 9.27, 5.241], [4.451, 1.708, 11.643], [9.541, 9.507, 8.082], [3.284, 0.39, 16.506], [3.066, 2.214, 5.941], [2.281, 5.074, 10.584], [0.346, 6.641, 5.783], [4.923, 4.738, 19.63], [8.251, 4.592, 19.665], [10.142, 0.44, 20.207], [3.14, 0.723, 22.327], [9.545, 8.04, 16.585], [8.39, 9.815, 21.848], [4.962, 10.17, 19.412], [6.638, 7.41, 23.862], [9.872, 1.632, 18.321], [8.812, 2.784, 19.504], [1.379, 5.745, 18.005], [7.684, 8.908, 16.937], [10.139, 5.971, 22.338], [3.136, 4.597, 23.812], [8.393, 3.306, 23.435], [8.698, 5.458, 17.798], [4.891, 8.558, 23.432], [1.257, 8.267, 18.073], [1.391, 7.087, 22.046], [4.888, 1.841, 22.042], [4.89, 7.089, 22.044], [3.138, 9.847, 23.795], [7.335, 9.958, 15.299], [8.525, 9.606, 19.848], [8.618, 10.49, 18.02], [2.961, 0.591, 20.13], [1.174, 0.463, 18.115], [1.725, 1.064, 14.608], [10.138, 7.409, 23.861], [3.14, 5.97, 22.338], [5.835, 9.273, 17.84], [1.536, 4.584, 19.692], [10.258, 8.408, 19.998], [10.136, 5.576, 20.079], [6.639, 5.973, 22.336], [2.848, 1.771, 18.268], [10.144, 2.156, 23.855], [6.741, 0.136, 20.241], [8.39, 8.561, 23.433], [6.615, 5.756, 20.306], [8.395, 4.565, 21.856], [1.394, 1.841, 22.036], [1.385, 9.812, 21.848], [4.368, 2.079, 14.671], [6.642, 9.853, 23.804], [3.398, 8.71, 19.298], [4.895, 9.814, 21.849], [10.144, 4.599, 23.813], [1.43, 9.636, 19.655], [3.14, 2.153, 23.862], [6.499, 4.033, 18.567], [4.756, 5.875, 17.899], [4.885, 4.563, 21.856], [4.889, 3.306, 23.437], [0.935, 3.027, 18.607], [6.64, 4.6, 23.806], [3.03, 7.161, 18.043], [6.708, 5.56, 17.057], [10.017, 7.151, 18.375], [3.137, 5.905, 20.121], [8.388, 7.09, 22.044], [10.142, 0.722, 22.329], [6.64, 2.159, 23.858], [1.39, 8.556, 23.433], [6.64, 0.724, 22.33], [3.142, 7.407, 23.864], [10.139, 9.851, 23.804], [8.391, 1.84, 22.042], [8.099, 7.919, 18.821], [3.327, 3.467, 19.396], [1.392, 3.305, 23.434], [1.39, 4.561, 21.853], [9.456, 2.366, 16.55], [3.202, 7.683, 16.194], [7.274, 1.984, 15.483], [4.865, 9.315, 15.558], [6.803, 7.273, 16.001], [0.432, 4.136, 16.262], [8.243, 2.391, 13.16], [8.313, 0.34, 11.155], [3.925, 0.424, 12.541], [4.125, 4.452, 14.968], [6.606, 9.248, 12.143], [0.882, 1.996, 12.676], [6.403, 4.345, 15.653], [8.202, 8.058, 13.744], [4.766, 1.332, 18.435], [1.19, 9.276, 15.81]]}, "structure_after_r2SCAN": {"cell_angstrom": [10.5, 10.5, 29.0], "elements": "O O Si O O O O O O Si Si O Si Si Si O O O Si O O O Si O O O Si Si O O Si O O O Si O Si O O Si O O O O O Si O Si O Si Si O O Si Si Si O O O O O Si O O O O Si Si O O O O Hf Hf O Hf O O Hf O Hf O O Hf Hf O Hf O Hf O O O O O O Hf O O O O O Hf O Hf O O Hf Hf O O Hf O O O O O O O O O Hf O O O O Hf O O Hf Hf Hf O O Hf O Hf Hf O O O O O Hf O O O Sr Sr O Sr O Sr O Sr O Sr O Sr O Sr", "tags": "1000010001111101010001000001111010010001110111011001110010010001001010101112121211112221212222111111221111212121222121221211221211112222222211221111111111111111", "positions_angstrom": [[5.838, 6.815, 11.31], [2.27, 1.735, 8.326], [4.449, 5.534, 6.128], [8.019, 7.15, 5.136], [8.524, 3.012, 6.36], [10.16, 5.096, 10.422], [5.318, 6.712, 5.387], [0.569, 9.319, 8.576], [6.514, 10.289, 7.626], [2.97, 0.774, 9.476], [2.882, 9.814, 11.815], [5.784, 8.734, 9.623], [2.641, 4.324, 11.812], [3.497, 2.137, 14.593], [6.81, 8.898, 8.443], [1.628, 4.278, 13.014], [5.598, 1.404, 5.763], [8.325, 9.086, 9.1], [6.651, 0.181, 6.028], [6.735, 7.722, 7.333], [9.37, 0.597, 7.779], [3.272, 2.891, 11.426], [8.494, 4.187, 7.473], [1.124, 5.967, 8.251], [9.398, 8.479, 6.826], [2.342, 7.92, 7.104], [1.857, 1.486, 6.738], [9.542, 3.582, 10.144], [4.365, 1.15, 10.188], [1.73, 9.029, 12.682], [7.207, 3.245, 12.062], [7.057, 4.287, 8.173], [10.685, 6.833, 13.265], [2.818, 5.676, 6.034], [5.484, 4.293, 8.518], [9.651, 8.795, 11.907], [4.62, 2.615, 6.261], [8.17, 0.663, 5.591], [8.886, 5.684, 7.056], [5.473, 8.419, 11.166], [2.056, 0.242, 10.763], [3.922, 5.325, 12.289], [1.88, 10.378, 6.506], [3.88, 8.614, 11.346], [10.114, 2.298, 10.871], [0.996, 5.877, 9.893], [4.791, 5.529, 7.723], [0.499, 7.958, 12.14], [6.159, 2.012, 11.613], [1.972, 9.331, 7.739], [1.638, 6.504, 6.785], [7.992, 3.722, 10.72], [3.476, 3.511, 15.588], [5.296, 5.324, 11.426], [9.27, 1.555, 6.456], [6.573, 7.714, 5.714], [1.033, 7.288, 10.701], [0.367, 1.914, 6.179], [4.869, 4.063, 5.528], [5.199, 4.487, 10.076], [4.868, 2.918, 7.862], [9.285, 6.987, 6.174], [3.149, 9.836, 8.731], [6.35, 4.62, 12.448], [9.59, 3.572, 8.501], [6.321, 9.27, 5.241], [4.476, 1.815, 11.796], [9.541, 9.507, 8.082], [4.228, 1.083, 15.616], [3.066, 2.214, 5.941], [2.229, 4.971, 10.388], [0.346, 6.641, 5.783], [5.936, 5.392, 18.796], [9.285, 5.212, 18.808], [11.185, 1.201, 19.286], [4.183, 1.426, 21.42], [10.612, 8.725, 15.827], [9.433, 10.518, 20.941], [6.024, 10.913, 18.436], [7.682, 8.113, 22.954], [10.991, 2.37, 17.324], [9.732, 3.396, 18.444], [2.479, 6.355, 17.076], [8.784, 9.659, 15.899], [11.182, 6.673, 21.431], [4.179, 5.299, 22.905], [9.436, 4.009, 22.528], [9.674, 6.184, 17.007], [5.934, 9.26, 22.525], [2.275, 8.852, 17.381], [2.434, 7.79, 21.139], [5.931, 2.544, 21.134], [5.933, 7.792, 21.136], [4.181, 10.55, 22.888], [8.395, 10.694, 14.322], [9.53, 10.434, 18.907], [9.647, 11.29, 17.033], [4.025, 1.302, 19.208], [2.201, 1.083, 17.219], [2.018, 1.562, 14.228], [11.181, 8.112, 22.954], [4.183, 6.673, 21.431], [6.954, 10.134, 16.867], [2.579, 5.28, 18.775], [11.206, 9.185, 19.187], [11.17, 6.253, 19.192], [7.682, 6.676, 21.428], [3.854, 2.443, 17.402], [11.187, 2.859, 22.948], [7.761, 0.932, 19.318], [9.433, 9.263, 22.526], [7.673, 6.432, 19.369], [9.438, 5.268, 20.948], [2.437, 2.543, 21.129], [2.428, 10.515, 20.941], [4.592, 2.523, 13.428], [7.685, 10.555, 22.897], [4.491, 9.452, 18.366], [5.938, 10.516, 20.942], [11.188, 5.302, 22.906], [2.446, 10.34, 18.806], [4.183, 2.856, 22.954], [7.488, 4.645, 17.694], [5.755, 6.557, 17.082], [5.928, 5.266, 20.949], [5.932, 4.009, 22.53], [2.003, 3.617, 17.901], [7.683, 5.302, 22.899], [4.047, 7.829, 17.233], [7.686, 6.412, 16.359], [10.944, 7.883, 17.629], [4.184, 6.599, 19.244], [9.431, 7.792, 21.137], [11.185, 1.424, 21.421], [7.683, 2.862, 22.95], [2.433, 9.259, 22.526], [7.683, 1.426, 21.423], [4.185, 8.11, 22.957], [11.182, 10.553, 22.896], [9.434, 2.543, 21.135], [9.068, 8.724, 17.934], [4.382, 4.167, 18.462], [2.436, 4.008, 22.527], [2.433, 5.264, 20.946], [10.447, 3.196, 15.628], [4.235, 8.3, 15.376], [7.9, 2.749, 15.878], [5.842, 10.001, 14.562], [7.786, 7.992, 15.171], [1.038, 5.374, 15.107], [8.146, 2.816, 13.276], [8.303, 0.213, 11.762], [3.943, 0.352, 12.569], [4.941, 5.02, 14.565], [6.464, 9.094, 12.223], [0.135, 2.407, 13.228], [7.351, 5.22, 14.939], [8.197, 7.087, 12.927], [5.838, 2.101, 17.435], [2.176, 9.823, 15.112]]}, "run_times": ["melt and quench of 2 cells with the learned potential PET-MAD, 64 runs (160 atoms): 2,060 to 5,392 s each on 4 vCPUs (AMD EPYC, Intel Xeon).", "r²SCAN relaxation, 127 runs (160 atoms): 83 to 706 s each on 16 vCPUs (AMD EPYC, Intel Xeon).", "HSE06 single point, 4 runs (160 atoms): 406 to 810 s each on 16 vCPUs (AMD EPYC, Intel Xeon)."]}